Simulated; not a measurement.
{"formula": "BaPdS2", "space_group": "Cmcm", "property": "surface energy and band edges", "of": {"face": "(1 1 0)", "termination": "Ba, with S at 0.09 Å beneath it as cut"}, "method": {"name": "r²SCAN+rVV10 on a slab, with HSE06 for the band edges that are marked so", "program": "dft", "known_error": "In our tests on ten faces, ionisation energies were on average 0.4 eV off in HSE06 and 0.8 in r²SCAN, and up to 1.1 and 1.7 too low (MgO), and seven faces' affinities 0.3 and 0.4 eV off on average, and up to 0.9 and 1.2; the surface energy is untested."}, "notes": ["The cut breaks 17.0 Ba–S (3.18 to 3.37 Å) bonds per nm², for the two new faces together.", "The slab is bare and stoichiometric. A learned potential (PET-OMat) chose its cut and starting positions, from which r²SCAN+rVV10 relaxed it, with its middle held. A reconstruction may have been missed."], "caution": "The crystal's structure or ground state is in some doubt; see the notes after the results.", "structure": {"cell": {"a": 6.782, "b": 10.663, "c": 5.6}, "sites": [["Ba", "4c", 0, 0.3496, 0.25], ["Pd", "4a", 0, 0, 0], ["S", "8g", 0.2374, 0.0965, 0.25]], "relaxed_in": "r²SCAN+rVV10", "starting_structure": "a calculated one from the Materials Project", "slab": {"atoms": 32, "thickness_A": 22.9, "surface_cell": {"a": 5.6, "b": 6.32, "gamma": 90.0}}}, "values": {"surface_energy_J_per_m2": 0.54, "ionisation_energy_eV": 3.46, "electron_affinity_eV": 3.15, "ionisation_energy_hse06_eV": 4.09, "electron_affinity_hse06_eV": 2.9, "gap_at_face_eV": 0.32, "tensile_surface_stress_averaged_over_directions_N_per_m": 0.6, "outer_atoms_move_out_from_slab_middle_A": {"Ba": -0.31}}, "ground_state": {"method": "r²SCAN+rVV10", "program": "dft", "energy_above_hull_meV_per_atom": 15, "magnetic_order": "none"}, "notes_on_the_results": {"notes": ["The remaining notes are on the crystal's structure and ground state.", "In r²SCAN+rVV10, a gap as narrow as this crystal's is often half the real one, or less."]}, "run_times": {"this_property": ["The learned potential PET-OMat, first guess at the structure, which DFT may not use (8 atoms): 9 s on 4 vCPUs (Intel Xeon).", "The learned potential PET-OMat, screening and relaxations of candidate slabs, 3 runs (at most 128 atoms): from 43 s (1 face) to 3.1 min (12 faces) on 16 vCPUs (AMD EPYC), summing to 4.9 min.", "r²SCAN+rVV10 relaxation in a fixed cell, 2 runs (24 atoms, 16 k-points, cell with vacuum): 13 s (5 steps) and 13 s (4 steps) on 16 vCPUs (AMD EPYC).", "r²SCAN+rVV10 relaxation in a fixed cell (32 atoms, 8 k-points, cell with vacuum, 7 steps): 89 s on 4 vCPUs (AMD EPYC).", "r²SCAN+rVV10 single point, 5 runs: from 9 s (8 atoms, 165 k-points) to 59 s (24 atoms, 25 k-points, cell with vacuum) on 4 vCPUs, summing to 2.4 min.", "r²SCAN+rVV10 single point (32 atoms, 15 k-points, cell with vacuum): 3 s on one H100 GPU.", "r²SCAN+rVV10 relaxation in a fixed cell, 3 runs (cell with vacuum): from 15 s (32 atoms, 16 k-points, 2 steps) to 1.8 min (48 atoms, 8 k-points, 6 steps) on 16 vCPUs, summing to 2.5 min.", "r²SCAN+rVV10 single point, 4 runs (cell with vacuum): from 8 s (32 atoms, 6 k-points) to 46 s (48 atoms, 15 k-points) on 16 vCPUs, summing to 1.8 min.", "r²SCAN+rVV10 single point, 2 runs (24 atoms, 9 k-points, cell with vacuum): 12 to 21 s each on 4 vCPUs (AMD EPYC).", "r²SCAN+rVV10 single point with band energies, 3 runs (cell with vacuum): from 34 s to 77 s (both of those: 32 atoms, 25 k-points, bands at 22 k-points) on 16 vCPUs, summing to 2.5 min.", "r²SCAN+rVV10 single point with band energies (8 atoms, 105 k-points, bands at 1 k-point): 8 s on 4 vCPUs (Intel Xeon).", "HSE06 single point with band energies (8 atoms, 105 k-points, bands at 1 k-point): 17 s on 16 vCPUs (Intel Xeon).", "HSE06 single point, 3 runs (cell with vacuum): from 55 s to 69 s (both of those: 24 atoms, 9 k-points) on 16 vCPUs, summing to 3.1 min.", "Together these used 4.5 vCPU-hours and 3 s of an H100.", "These runs were for 3 cuts of its faces together."]}}